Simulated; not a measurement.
{"formula": "La5NiFe4O15", "space_group": "C2/m", "property": "band gap", "method": {"name": "HSE06, without phonons or spin–orbit coupling", "program": "dft", "known_error": "In our tests on 44 magnetic insulators of 3d metals, HSE06 missed the measured gap, mostly an edge of absorption, by 0.7 eV on average, and was usually too wide."}, "notes": ["Whether the gap is direct is left open, since the calculated cell is nearly 5 copies of a smaller one, whose bands it folds together.", "HSE06 can hold up moments and open a false gap in a compound that is really a metal, as many with one d electron or a mixed valence are.", "The remaining notes are on the crystal's structure and ground state.", "r²SCAN+U can choose the wrong magnetic order, or give one to a crystal that really has none."], "caution": "The crystal's structure or ground state is in some doubt; see the notes after the results.", "values": {"band_gap_eV": 0.05, "gap_type": null, "least_direct_gap_eV": null, "sizes_of_the_largest_moments_within_atomic_spheres_μB": {"Fe": 3.97, "Ni": 1.47}}, "structure": {"cell": {"a": 9.605, "b": 5.512, "c": 22.9, "beta": 97.54}, "sites": [["La", "4i", 0.0459, 0, 0.1473], ["La", "4i", 0.153, 0, 0.4517], ["La", "4i", 0.2485, 0, 0.7517], ["La", "4i", 0.3527, 0, 0.0522], ["La", "4i", 0.4471, 0, 0.3473], ["Ni", "4i", 0.2982, 0, 0.9012], ["Fe", "2a", 0, 0, 0], ["Fe", "2d", 0, 0.5, 0.5], ["Fe", "4i", 0.1001, 0, 0.2992], ["Fe", "4i", 0.2001, 0, 0.601], ["Fe", "4i", 0.3989, 0, 0.1984], ["O", "4i", 0.0159, 0, 0.634], ["O", "4i", 0.1733, 0, 0.9668], ["O", "4i", 0.2164, 0, 0.2321], ["O", "4i", 0.3831, 0, 0.567], ["O", "4i", 0.42, 0, 0.837], ["O", "8j", 0.0267, 0.2501, 0.7426], ["O", "8j", 0.0746, 0.2456, 0.0553], ["O", "8j", 0.1272, 0.2498, 0.5413], ["O", "8j", 0.1736, 0.2493, 0.8606], ["O", "8j", 0.2276, 0.2508, 0.3395]], "relaxed_in": "r²SCAN+U (U = 2.4 eV on Ni and 2.5 eV on Fe)", "starting_structure": "a calculated one from the Materials Project"}, "ground_state": {"method": "r²SCAN+U", "program": "dft", "energy_above_hull_meV_per_atom": 10, "band_gap_eV": 0.0, "magnetic_order": "ferrimagnetic", "kind_of_order_is_decided_in_this_method": false}, "notes_on_the_results": {"notes": ["The remaining notes are on the crystal's structure and ground state.", "The magnetic order is undecided, since the lowest states are too close to rank with confidence.", "The crystal comes out as a metal with its U, which suits insulators: a U favours moments, and an order of charges or orbitals that would open a gap can be missed."]}, "run_times": {"this_property": ["HSE06 single point with band energies, 4 runs (50 atoms, 16 k-points, spin-polarised): from 85 s to 3.8 min (both of those: bands at 5 k-points) on 32 vCPUs, summing to 10 min.", "PBEsol+U single point, 6 runs (50 atoms, 9 k-points, spin-polarised): 22 to 62 s each on 4 vCPUs, summing to 3.6 min.", "PBEsol+U search for the lowest filling of the orbitals (50 atoms, 9 k-points, spin-polarised, light settings): 92 s on 4 vCPUs (AMD EPYC).", "Together these used 5.9 vCPU-hours."]}}